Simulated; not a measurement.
{"formula": "Pt15Zn4Sn", "space_group": "P4/mmm", "property": "orbital make-up of the electronic states", "method": {"name": "r²SCAN, with Löwdin's projections of the states", "program": "our DFT code", "known_error": "In our tests on 61 crystals, our DFT code and VASP agreed within 0.05 eV on a centre and 1 point on a share nine times in ten, but another choice of orbitals often changes a share by 10 to 60% of itself, and typically moves a centre by 0.1 eV, or by 0.3 for an early metal's d and 0.7 for a metal's p."}, "notes": ["Our DFT code projects the states on free atoms' orbitals, made orthogonal by Löwdin's method, and our own script averages over energy, so counts and shares are approximate.", "A shell's centre is the mean energy of the middle 80% of its filled states, over all its element's atoms, and its marks are the means around their 10% and 90% points. Its count includes its share of the bonds, so a formally empty shell has one too.", "In our tests against measurement (in arXiv:1505.05245 and arXiv:2007.11150), r²SCAN put the d states of Zn and Cd 1.6 to 3.2 eV too high.", "Energies are from the Fermi level, and states are counted down to −12 eV, or −17 for Zn 3d, Sn 5s and Sn 5p. A shell may have gaps between its marks, so its centre is a mean and needn't be a level. Weight in a distant band can pull a mark far out, and the centre too.", "Densities of states are of both spins, and are converged to about 5%, except beside narrow peaks and in dips. Those at the Fermi level are averaged over about 0.1 eV, so beside a steep edge they take in its tail.", "The rest of the states lies in shells that aren't named, such as most elements' outer s, or in no orbital, as between the atoms. Most metals' empty p shells aren't projected on, so their neighbours' counts and shares take in part of that weight.", "These states are calculated without spin–orbit coupling, which would split Pt 5d and Sn 5p."], "structure": {"cell": {"a": 3.923, "c": 19.596}, "sites": [["Pt", "1a", 0, 0, 0], ["Pt", "2e", 0, 0.5, 0.5], ["Pt", "2g", 0, 0, 0.2045], ["Pt", "2g", 0, 0, 0.4014], ["Pt", "4i", 0, 0.5, 0.1063], ["Pt", "4i", 0, 0.5, 0.303], ["Zn", "2h", 0.5, 0.5, 0.2052], ["Zn", "2h", 0.5, 0.5, 0.4013], ["Sn", "1c", 0.5, 0.5, 0]], "relaxed_in": "r²SCAN", "starting_structure": "a calculated one from the Alexandria database"}, "values": {"filled_shells": {"Pt 5d": {"electrons_per_atom": 9.0, "centre_eV": -3.33, "lower_mark_eV": -6.0, "upper_mark_eV": -1.0}, "Zn 3d": {"electrons_per_atom": 10.0, "centre_eV": -7.08, "lower_mark_eV": -7.4, "upper_mark_eV": -5.8}, "Sn 5s": {"electrons_per_atom": 1.5, "centre_eV": -7.87, "lower_mark_eV": -10.8, "upper_mark_eV": -0.7}, "Sn 5p": {"electrons_per_atom": 2.5, "centre_eV": -5.24, "lower_mark_eV": -7.9, "upper_mark_eV": -1.8}}, "states_at_the_fermi_level_per_eV_per_atom": 0.8, "mean_states_per_eV_per_atom_in_ranges_from_the_fermi_level": {"−1.5 to 0 eV": 0.93, "−0.3 to 0 eV": 0.77, "0 to 0.3 eV": 0.73, "0 to 1.5 eV": 0.31}, "shares_at_the_fermi_level_percent": {"Pt 5d": 79, "Sn 5p": 1, "Sn 5s": 1, "the rest": 19}, "states_at_the_fermi_level_per_eV_per_atom_of_its_element": {"Pt 5d": 0.84, "Zn 3d": 0.019, "Sn 5s": 0.099, "Sn 5p": 0.14}}, "ground_state": {"method": "r²SCAN", "program": "our DFT code", "energy_above_hull_meV_per_atom": 4, "magnetic_order": "none"}, "notes_on_the_results": {"notes": ["Within 1.5 eV of the Fermi level the density of states, per eV and atom and averaged over about 0.1 eV, is highest (1.62) at the lower end of that range. Within 1.5 eV of the Fermi level it is lowest (0.079) at +1.15 eV."]}, "run_times": {"this_property": ["Our DFT code, r²SCAN single point with density of states (20 atoms, 243 k-points, 1,156-point k-mesh for the density of states): 57 s on 16 vCPUs (AMD EPYC)."]}}